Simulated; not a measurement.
{"formula": "In4As3Te", "space_group": "I-42m", "property": "Bader charges", "method": {"name": "r²SCAN+rVV10, with Bader's analysis of the density", "program": "our DFT code", "known_error": "In our tests on over 100 crystals, our DFT code's and VASP's mean charges of an element differed by 0.01 e in the median, and by about 0.3 e at most, in perchlorates, where our DFT code's match a calculation with all the electrons."}, "notes": ["A Bader charge is not an oxidation state: in a salt it's usually smaller, and in an alloy it also counts how the atoms share the space.", "Our own script averages the atoms' charges, and gives any maximum of the density on a bond between two like atoms of a non-metal or metalloid to those atoms.", "Electrons between the atoms, as in an electride, count as an atom's unless the density has a maximum there.", "The values leave out spin–orbit coupling."], "structure": {"cell": {"a": 6.282, "c": 12.569}, "sites": [["In", "8i", 0.2311, 0.2311, 0.134], ["As", "2a", 0, 0, 0], ["As", "4d", 0, 0.5, 0.25], ["Te", "2b", 0, 0, 0.5]], "relaxed_in": "r²SCAN+rVV10", "starting_structure": "a calculated one from the Alexandria database"}, "values": {"mean_charges_e": {"In": 0.75, "As": -0.78, "Te": -0.67}, "mean_basin_volumes_Å3": {"In": 25.5, "As": 33.8, "Te": 44.4}}, "ground_state": {"method": "r²SCAN+rVV10", "program": "our DFT code", "energy_above_hull_meV_per_atom": 109, "magnetic_order": "none"}, "run_times": {"this_property": ["Our DFT code, r²SCAN+rVV10 single point with Bader charges (8 atoms, 392 k-points): 37 s on 4 vCPUs (AMD EPYC)."]}}